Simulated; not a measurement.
{"material": "amorphous SiO₂/largely crystalline HfO₂ with an oxide layer of 50% Be and 50% V, at 10.9×10¹⁴ cations/cm²", "family": "thinner and thicker dipole layers between amorphous silica and largely crystalline hafnia", "design": {"dopant": "V", "codopant": "Be", "share": 50, "cations": 12}, "added_cations_1e14_per_cm2": {"Be": 5.44, "V": 5.44}, "method": "Learned potentials made this structure. NEP89 quenched the two films, and PET-MAD relaxed them, and then, with every mass set to 25 u, melted the middle of the stack at 5000 K, held it at 3200 K for 4.5 ps, cooled it to 1400 K in 9 ps and then to 100 K, and relaxed it. r²SCAN at 500 eV (PAW, Γ point, dipole correction) then relaxed it for up to 12 steps, towards 0.12 eV/Å. Atoms tagged 0 stayed where the potentials put them, and those tagged 2 moved as one body. The undoped stacks' and crystalline oxides' values were calculated beforehand in the DFT code, with the same PAW files. A threshold shift is the vacuum step of a blank, which is the same stack with a layer of HfO₂, less this stack's. The blank's layer has as many cations as this one. What HSE06 adds to the blank is taken from a blank with eight. No cell was tested for whether bonds still join the silica to the hafnia.", "check_against_measurements": "At this dose the method failed its check. With La, Al and Y, mean shifts from the blank were 0.37 V off, where predicting no shift gives 0.29, though the three came out in the measured order. From the stack with no layer, which wasn't the check's zero, they were 0.20 V off. The measured values were interpolated or scaled from other doses, and the other elements and quantities are unchecked at this one. No measured shift was compared for Be. No measured shift was compared for V.", "limits": "There is no silicon channel, gate metal or fixed charge, and the layer was put at the interface by hand. The potentials have no explicit long-range electrostatics. PET-MAD's energies favour large dipoles more than r²SCAN's do, so it probably exaggerates differences between layers. The slab's free faces can set its gap. The melt's height is fixed by an assumed volume for each oxide, which the added thickness mostly repeats.", "note": "This is one small glass. Its step scatters from glass to glass by 0.6 to 1.2 V, depending on the layer, so only the mean of many is a prediction. A state's shares are as the DFT code divides it among the atoms, and another division would give other shares.", "zero_of_the_shifts": "The blank only adds HfO₂ to HfO₂, which should shift nothing, yet its vacuum step lies 0.41 ± 0.05 V from that of the stack with no layer, for an unknown cause. So the zero of these shifts is unsure by about that much, and those from the blank were mostly more negative than the measured ones. This layer's mean shift is negative from the blank and positive from the stack with no layer, so the calculation doesn't show which way it moves a threshold.", "threshold_shift_of_all_cells_V": {"mean": -0.042, "standard_error": 0.078, "cells": 124, "mean_from_the_stack_with_no_layer": 0.357}, "r2SCAN": {"vacuum_step_hafnia_less_silica_eV": -1.254, "slab_gap_eV": 1.429, "highest_filled_state_shares": {"O": 0.95, "Si": 0.0, "Hf": 0.05, "Be": 0.0, "V": 0.0}, "lowest_empty_state_shares": {"O": 0.25, "Si": 0.0, "Hf": 0.01, "Be": 0.0, "V": 0.73}, "threshold_shift_V": -0.099, "largest_force_left_eV_per_angstrom": 0.1, "dopants": {"Be": {"effective_coordination_number": 3.14, "oxygen_bond_angstrom": 1.569, "share_of_its_oxygens_on_Si": 0.33, "share_of_its_oxygens_on_Hf": 0.67}, "V": {"effective_coordination_number": 4.08, "oxygen_bond_angstrom": 1.737, "share_of_its_oxygens_on_Si": 0.18, "share_of_its_oxygens_on_Hf": 0.64}}, "Si_O_Si_bridges": 42, "oxygens_on_one_Si": 12, "O_O_bonds": 0}, "structure_from_the_learned_potentials": {"cell_angstrom": [10.5, 10.5, 30.0], "elements": "O O O O Si Si O Si Si Si Si O O Si O O O O Si O O O Si O O O Si Si O Si Si Si Si O O O O Si O O O Si O Si O O O O Si O O O O O O Si Si O Si O O O O O Si O O O O Si O O Hf O O O O O O O O O O O O O O Hf O Hf O Hf O O Hf O O O O O Hf Hf O Hf O O O O O Hf O Hf Hf Hf O Hf O Hf O Hf O O O O O O Hf Hf Hf O Hf O O O Hf Hf Hf O O O O Hf Hf O O O O Be O O O O O O O O Be Be Be O O V V V V O O O V O O O O O V Be Be", "tags": "111001101011111101001001001001000101011101111011100000110100111010100101112111121122211222112212121121212222222112221212121211122212112121121112111111111111111111111111111111111", "positions_angstrom": [[0.144, 4.317, 13.386], [8.929, 0.462, 11.391], [1.381, 2.917, 17.787], [1.158, 9.436, 7.327], [10.282, 9.322, 8.133], [7.797, 4.343, 11.72], [4.081, 2.022, 11.63], [3.871, 9.848, 6.642], [0.051, 5.534, 12.385], [7.702, 5.45, 6.593], [3.81, 0.216, 9.526], [4.382, 6.654, 11.135], [1.13, 5.485, 11.175], [8.189, 1.392, 12.474], [4.476, 0.066, 13.304], [5.674, 5.068, 19.75], [6.388, 6.367, 6.394], [1.596, 1.662, 12.582], [8.786, 3.986, 8.986], [4.925, 8.612, 6.472], [10.287, 4.336, 9.371], [4.45, 1.598, 8.963], [5.206, 7.167, 7.154], [6.591, 1.207, 12.281], [5.641, 7.363, 8.719], [8.546, 9.056, 5.554], [3.746, 6.99, 12.575], [4.771, 2.083, 7.45], [7.656, 3.997, 5.858], [1.302, 4.457, 9.922], [1.164, 9.407, 5.716], [3.706, 4.853, 8.05], [9.131, 0.048, 5.956], [4.857, 4.95, 9.226], [3.899, 6.18, 7.114], [6.907, 6.124, 10.671], [9.299, 10.493, 7.586], [6.72, 5.064, 14.39], [3.246, 3.211, 13.967], [7.2, 6.581, 14.639], [9.624, 7.906, 7.673], [9.648, 9.505, 11.154], [2.49, 7.985, 12.348], [3.674, 4.57, 14.61], [4.9, 10.237, 10.678], [0.422, 7.996, 5.307], [2.426, 0.537, 10.295], [6.613, 4.686, 12.768], [5.47, 6.287, 9.957], [3.931, 3.467, 7.218], [6.352, 2.299, 7.318], [4.395, 0.877, 6.406], [0.125, 0.099, 5.25], [2.744, 9.601, 5.457], [5.235, 4.77, 14.993], [2.466, 1.84, 11.286], [9.46, 7.758, 6.037], [8.531, 3.016, 12.486], [7.792, 2.586, 6.664], [8.871, 6.288, 5.817], [8.977, 5.562, 11.766], [7.816, 3.659, 10.247], [8.626, 8.286, 11.195], [8.246, 1.367, 5.674], [5.066, 0.787, 11.94], [8.867, 2.793, 7.875], [1.941, 3.084, 10.398], [2.251, 5.004, 8.748], [7.91, 5.144, 8.198], [1.078, 8.261, 13.092], [3.472, 9.816, 8.229], [10.417, 9.485, 9.719], [4.048, 4.145, 20.163], [8.68, 7.712, 19.198], [1.468, 9.488, 24.747], [3.105, 9.446, 21.054], [1.452, 9.105, 17.381], [0.519, 5.729, 20.935], [8.43, 5.901, 21.048], [6.711, 5.99, 24.75], [8.352, 9.534, 21.083], [2.986, 0.669, 19.116], [1.783, 7.738, 22.931], [9.526, 9.493, 24.698], [9.522, 5.997, 24.705], [6.0, 7.738, 17.037], [0.338, 2.445, 20.588], [5.563, 0.74, 24.319], [4.313, 4.247, 22.737], [8.155, 5.993, 23.228], [5.632, 9.742, 20.65], [4.476, 7.931, 20.642], [4.313, 0.74, 22.732], [7.039, 4.242, 22.934], [7.881, 8.097, 15.733], [7.038, 0.741, 22.934], [6.227, 7.568, 19.754], [4.269, 6.0, 24.695], [10.391, 0.216, 15.864], [8.348, 2.473, 21.186], [5.567, 4.242, 24.322], [4.469, 0.908, 20.623], [7.037, 7.742, 22.937], [7.382, 5.936, 19.318], [1.786, 0.74, 22.93], [9.565, 0.741, 22.744], [9.525, 2.491, 24.699], [6.712, 9.492, 24.75], [1.784, 4.244, 22.925], [2.901, 9.489, 23.214], [4.27, 9.492, 24.687], [9.7, 0.801, 20.663], [1.726, 9.495, 19.409], [0.32, 0.74, 24.325], [9.564, 4.244, 22.745], [5.563, 7.741, 24.323], [0.364, 9.525, 20.893], [0.321, 4.24, 24.326], [8.078, 0.946, 19.244], [0.318, 7.738, 24.329], [7.991, 5.616, 17.345], [1.467, 5.986, 24.748], [10.324, 4.824, 18.588], [1.468, 2.493, 24.741], [6.382, 9.498, 14.942], [0.144, 0.349, 18.797], [9.225, 0.68, 17.476], [2.904, 5.991, 23.217], [8.153, 9.492, 23.226], [4.27, 2.492, 24.686], [9.795, 4.085, 20.618], [6.712, 2.491, 24.746], [8.16, 3.828, 19.169], [2.822, 4.574, 16.088], [8.155, 2.491, 23.225], [7.296, 9.33, 19.378], [2.902, 2.493, 23.212], [3.248, 2.527, 21.113], [5.785, 2.291, 20.202], [9.566, 7.738, 22.744], [3.274, 6.092, 20.946], [10.012, 7.578, 20.698], [9.592, 3.153, 14.613], [4.312, 7.74, 22.734], [1.282, 7.551, 19.605], [8.922, 2.569, 16.8], [3.995, 3.011, 18.304], [9.48, 10.399, 14.607], [10.38, 4.551, 16.202], [9.784, 7.638, 16.415], [0.178, 6.928, 13.135], [1.401, 8.595, 14.652], [8.842, 9.075, 14.41], [3.716, 8.278, 18.726], [4.872, 7.826, 13.447], [3.928, 9.148, 15.855], [7.352, 2.436, 19.917], [8.122, 6.911, 11.157], [1.935, 2.488, 13.8], [5.572, 10.103, 18.068], [0.896, 2.307, 14.933], [4.875, 9.28, 14.385], [4.78, 8.806, 17.411], [9.107, 4.317, 17.424], [2.762, 1.948, 17.863], [2.412, 5.05, 18.874], [3.282, 5.801, 13.582], [8.071, 9.587, 17.337], [0.89, 8.02, 16.265], [2.653, 1.093, 16.399], [0.294, 9.425, 12.318], [1.566, 6.533, 16.844], [8.847, 1.193, 13.973], [7.857, 4.09, 14.979], [1.618, 4.826, 17.312], [1.2, 1.086, 15.751], [1.824, 6.138, 20.095]]}, "structure_after_r2SCAN": {"cell_angstrom": [10.5, 10.5, 30.0], "elements": "O O O O Si Si O Si Si Si Si O O Si O O O O Si O O O Si O O O Si Si O Si Si Si Si O O O O Si O O O Si O Si O O O O Si O O O O O O Si Si O Si O O O O O Si O O O O Si O O Hf O O O O O O O O O O O O O O Hf O Hf O Hf O O Hf O O O O O Hf Hf O Hf O O O O O Hf O Hf Hf Hf O Hf O Hf O Hf O O O O O O Hf Hf Hf O Hf O O O Hf Hf Hf O O O O Hf Hf O O O O Be O O O O O O O O Be Be Be O O V V V V O O O V O O O O O V Be Be", "tags": "111001101011111101001001001001000101011101111011100000110100111010100101112111121122211222112212121121212222222112221212121211122212112121121112111111111111111111111111111111111", "positions_angstrom": [[0.174, 4.254, 13.4], [8.932, 0.369, 11.417], [1.417, 2.799, 17.752], [1.158, 9.436, 7.327], [10.282, 9.322, 8.133], [7.844, 4.25, 11.739], [4.104, 1.992, 11.644], [3.871, 9.848, 6.642], [0.073, 5.468, 12.395], [7.702, 5.45, 6.593], [3.831, 0.206, 9.523], [4.39, 6.6, 11.124], [1.151, 5.43, 11.19], [8.204, 1.305, 12.495], [4.471, -0.003, 13.298], [5.692, 4.912, 19.787], [6.388, 6.367, 6.394], [1.612, 1.652, 12.572], [8.786, 3.986, 8.986], [4.925, 8.612, 6.472], [10.291, 4.31, 9.385], [4.45, 1.598, 8.963], [5.206, 7.167, 7.154], [6.602, 1.155, 12.315], [5.641, 7.363, 8.719], [8.546, 9.056, 5.554], [3.788, 6.911, 12.578], [4.771, 2.083, 7.45], [7.656, 3.997, 5.858], [1.313, 4.428, 9.916], [1.164, 9.407, 5.716], [3.706, 4.853, 8.05], [9.131, 0.048, 5.956], [4.874, 4.939, 9.206], [3.899, 6.18, 7.114], [6.912, 6.11, 10.674], [9.299, 10.493, 7.586], [6.783, 4.97, 14.401], [3.32, 3.106, 14.009], [7.26, 6.485, 14.634], [9.624, 7.906, 7.673], [9.682, 9.432, 11.16], [2.52, 7.892, 12.375], [3.749, 4.48, 14.619], [4.926, 10.223, 10.667], [0.422, 7.996, 5.307], [2.451, 0.51, 10.304], [6.664, 4.594, 12.781], [5.488, 6.27, 9.946], [3.931, 3.467, 7.218], [6.352, 2.299, 7.318], [4.395, 0.877, 6.406], [0.125, 0.099, 5.25], [2.744, 9.601, 5.457], [5.304, 4.671, 15.018], [2.491, 1.819, 11.279], [9.46, 7.758, 6.037], [8.582, 2.921, 12.47], [7.792, 2.586, 6.664], [8.871, 6.288, 5.817], [8.998, 5.484, 11.78], [7.827, 3.628, 10.246], [8.69, 8.195, 11.204], [8.246, 1.367, 5.674], [5.076, 0.743, 11.953], [8.867, 2.793, 7.875], [1.969, 3.055, 10.375], [2.251, 5.004, 8.748], [7.91, 5.144, 8.198], [1.104, 8.185, 13.098], [3.472, 9.816, 8.229], [10.431, 9.462, 9.72], [4.04, 4.028, 20.156], [8.69, 7.568, 19.188], [1.491, 9.349, 24.736], [3.125, 9.309, 21.039], [1.481, 8.997, 17.368], [0.537, 5.598, 20.925], [8.442, 5.764, 21.035], [6.734, 5.851, 24.739], [8.374, 9.394, 21.062], [3.013, 0.535, 19.097], [1.806, 7.599, 22.92], [9.549, 9.354, 24.687], [9.545, 5.858, 24.694], [6.022, 7.589, 17.011], [0.36, 2.316, 20.571], [5.586, 0.601, 24.308], [4.336, 4.108, 22.726], [8.178, 5.854, 23.217], [5.645, 9.586, 20.629], [4.492, 7.793, 20.626], [4.336, 0.601, 22.721], [7.062, 4.103, 22.924], [7.904, 8.025, 15.723], [7.061, 0.602, 22.923], [6.231, 7.419, 19.722], [4.292, 5.861, 24.684], [10.427, 0.114, 15.861], [8.373, 2.338, 21.172], [5.59, 4.103, 24.311], [4.495, 0.769, 20.615], [7.06, 7.603, 22.926], [7.387, 5.785, 19.316], [1.809, 0.601, 22.919], [9.588, 0.602, 22.733], [9.548, 2.352, 24.688], [6.735, 9.353, 24.739], [1.806, 4.105, 22.914], [2.924, 9.35, 23.203], [4.293, 9.354, 24.676], [9.726, 0.671, 20.656], [1.744, 9.361, 19.411], [0.343, 0.601, 24.314], [9.587, 4.105, 22.734], [5.586, 7.602, 24.312], [0.386, 9.396, 20.89], [0.344, 4.102, 24.315], [8.111, 0.822, 19.227], [0.341, 7.6, 24.318], [8.006, 5.467, 17.344], [1.49, 5.847, 24.738], [10.357, 4.692, 18.578], [1.491, 2.354, 24.73], [6.401, 9.439, 14.927], [0.168, 0.216, 18.784], [9.252, 0.551, 17.474], [2.926, 5.852, 23.206], [8.176, 9.353, 23.215], [4.293, 2.353, 24.675], [9.823, 3.956, 20.618], [6.735, 2.352, 24.735], [8.196, 3.696, 19.154], [2.879, 4.499, 16.086], [8.178, 2.352, 23.214], [7.307, 9.18, 19.371], [2.925, 2.354, 23.201], [3.277, 2.394, 21.089], [5.833, 2.101, 20.172], [9.588, 7.599, 22.733], [3.276, 5.959, 20.933], [10.025, 7.448, 20.686], [9.655, 3.061, 14.614], [4.335, 7.601, 22.723], [1.29, 7.422, 19.587], [8.975, 2.453, 16.806], [4.024, 2.881, 18.275], [9.507, 10.319, 14.614], [10.436, 4.433, 16.206], [9.804, 7.55, 16.403], [0.193, 6.862, 13.146], [1.414, 8.509, 14.662], [8.859, 9.004, 14.404], [3.735, 8.136, 18.712], [4.918, 7.755, 13.434], [3.94, 9.005, 15.83], [7.389, 2.265, 19.901], [8.146, 6.837, 11.168], [1.998, 2.405, 13.82], [5.584, 9.958, 18.039], [0.949, 2.208, 14.942], [4.895, 9.206, 14.376], [4.798, 8.655, 17.389], [9.136, 4.187, 17.428], [2.796, 1.814, 17.848], [2.429, 4.926, 18.868], [3.361, 5.699, 13.577], [8.086, 9.461, 17.328], [0.918, 7.91, 16.262], [2.7, 0.965, 16.38], [0.339, 9.358, 12.319], [1.56, 6.405, 16.849], [8.869, 1.111, 13.99], [7.921, 3.993, 14.987], [1.647, 4.695, 17.29], [1.243, 0.972, 15.747], [1.83, 6.006, 20.078]]}, "run_times": ["melt and quench of 2 cells with the learned potential PET-MAD, 64 runs (177 atoms): 2,160 to 5,797 s each on 4 vCPUs (AMD EPYC, Intel Xeon).", "r²SCAN relaxation, 128 runs (177 atoms): 133 to 955 s each on 16 vCPUs (AMD EPYC, Intel Xeon).", "HSE06 single point, 4 runs (177 atoms): 702 to 1,275 s each on 16 vCPUs (AMD EPYC, Intel Xeon)."]}